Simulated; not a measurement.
{"series": "O K edges: added H atoms in amorphous InGaZnO₄ (cooled at 270 K/ps)", "what_changes": "the site", "about": "These values are gathered from the members' own records, and the series may have further members that aren't given here. A pair of members is compared in the methods that have both. The methods disagree on it if two put it in opposite orders, each by more than any stated margin, and it's otherwise too close to tell if one is within that margin. Signs are counted likewise. A percentage is null where the mean size is within the margin. Agreement between methods doesn't show that they're right.", "quantities": [{"quantity": "the edge of a hydroxyl's O at charge +1, in eV", "methods_and_checks": ["Plane-wave PAW DFT in VASP 6.6.1, with the potentials In_d, Ga_d_GW, Zn, O and H, at 450 eV, in a periodic amorphous cell of about 72 metal atoms, made self-consistent at the one k-point (¼, ¼, ¼). Each run begins with a rough one in PBEsol, which in a charged cell gives a BRMIX warning, as it starts from neutral atoms. Every run is a single point at a structure that r²SCAN relaxed in our DFT code, in a cell that a learned potential had quenched. A defect's structure is a minimum from a search about one site. It needn't be the lowest there, nor its charge the stable one. The cell has one defect for about 100 O, and a uniform background cancels any charge. Its O are matched to the perfect film's by the least movement, which also names any vacant site, and a distance from the defect is from the nearest of that site and its H. The O K edge is the absorption of X-rays by one O's 1s electron, in the dipole approximation, as the mean of three polarisations. The cell is made self-consistent, without spin, with a whole 1s electron or half of one taken from that O and from the cell, in the meta-GGA r²SCAN or LAK. With that density held, the empty levels are found at four special k-points. A line's energy is its level, plus the cost in total energy of the whole hole in the same functional, plus one constant for each method, which puts crystalline ZnO's highest peak at 537.6 eV, the median of seven published spectra, which span 1.1 eV. Lines are Gaussians, 1 eV wide at half height, and there are no vibrations or excitations of a second electron. Everything is for 528 to 548 eV. The edge is where the cross-section first reaches 0.25 Mb, the mean energy is weighted by it, and a peak is a maximum that stands out by 3% of the highest. An initial-state shift is the depth of r²SCAN's 1s level with no hole, less the mean in the perfect cell. For that, the levels of the half of the atoms that lie furthest from the defect are aligned with the perfect cell's. The O is the hydroxyl's, or at a vacancy the one within 4 Å whose level the vacancy changes most, up or down. It's compared with the O at the same site of the perfect film. A film's spectrum would be the mean over all its O. The initial-state shifts aren't corrected for the charged defect's periodic images or background. In, Ga and Zn count as bonded to O within 2.65, 2.35 and 2.5 Å, and to H within 2.45, 2.2 and 2.25, and H to O within 1.3. At three sites in r²SCAN with a whole hole, a 3×3×3 mesh in place of the four k-points changed the cross-section by 1% on average, and moved the edge and peaks by at most 0.1 eV, though a faint peak can come or go. No larger cell was tried, and no second code has repeated a spectrum. Six measured peaks of crystalline β-Ga₂O₃, In₂O₃ and Mg(OH)₂ were compared with our nearest ones. On the scale that we had fixed beforehand, from the highest peaks of ZnO and MgO, r²SCAN's with a whole hole were 1.0 eV off on average, or 30% of the peaks' spacing, which misses our bar of 15%. That matched different peaks of MgO, so after seeing the spectra we set the scale here on ZnO alone. On it the miss is 0.5 eV (15%) with a whole hole in either functional, which is no fresh test. Half a hole does as well on the oxides, but gives no separate first peak in the hydroxide. The heights weren't checked, and we found no measured spectrum of a film like these or of a defect."], "members": [{"member": "cell 1, site 118, O 132 (InGaZn)", "r²SCAN, whole hole": 533.86, "r²SCAN, half a hole": 533.91, "LAK, whole hole": 533.86}, {"member": "cell 1, site 146, O 157 (GaZn2)", "r²SCAN, whole hole": 534.27, "r²SCAN, half a hole": 534.5, "LAK, whole hole": 534.23}, {"member": "cell 1, site 158, O 158 (In2Zn)", "r²SCAN, whole hole": 533.37, "r²SCAN, half a hole": 533.34, "LAK, whole hole": 533.43}, {"member": "cell 1, site 88, O 88 (InGa)", "r²SCAN, whole hole": 533.68, "r²SCAN, half a hole": 533.8, "LAK, whole hole": 533.69}, {"member": "cell 2, site 107, O 119 (Zn2)", "note": "Its form lies over another that a wider search found at its site.", "r²SCAN, whole hole": 533.22, "r²SCAN, half a hole": 533.42, "LAK, whole hole": 533.11}, {"member": "cell 2, site 107, from a later search, O 119 (GaZn2)", "r²SCAN, whole hole": 533.88, "r²SCAN, half a hole": 534.0, "LAK, whole hole": 533.87}, {"member": "cell 2, site 133, O 143 (InZn)", "note": "Its form lies over another that a wider search found at its site.", "r²SCAN, whole hole": 532.7, "r²SCAN, half a hole": 532.63, "LAK, whole hole": 532.79}, {"member": "cell 2, site 146, O 88 (In2Zn)", "r²SCAN, whole hole": 532.9, "r²SCAN, half a hole": 532.8, "LAK, whole hole": 532.89}, {"member": "cell 2, site 153, O 143 (InZn2)", "r²SCAN, whole hole": 533.37, "r²SCAN, half a hole": 533.24, "LAK, whole hole": 533.43}, {"member": "cell 3, site 101, O 80 (InZn2)", "r²SCAN, whole hole": 533.74, "r²SCAN, half a hole": 533.73, "LAK, whole hole": 533.68}, {"member": "cell 3, site 121, O 164 (In2Zn)", "note": "Its form leaves a lasting rearrangement of the film. Its form lies over another that a wider search found at its site.", "r²SCAN, whole hole": 533.69, "r²SCAN, half a hole": 533.75, "LAK, whole hole": 533.68}, {"member": "cell 3, site 167, O 136 (InGaZn)", "r²SCAN, whole hole": 533.83, "r²SCAN, half a hole": 534.02, "LAK, whole hole": 533.92}, {"member": "cell 3, site 91, O 118 (InGa)", "note": "Its form leaves a lasting rearrangement of the film.", "r²SCAN, whole hole": 533.26, "r²SCAN, half a hole": 533.37, "LAK, whole hole": 533.34}, {"member": "cell 4, site 121, O 165 (In3)", "note": "Its form leaves a lasting rearrangement of the film.", "r²SCAN, whole hole": 533.43, "r²SCAN, half a hole": 533.41, "LAK, whole hole": 533.56}, {"member": "cell 4, site 136, O 142 (InGa)", "r²SCAN, whole hole": 533.78, "r²SCAN, half a hole": 533.99, "LAK, whole hole": 533.69}, {"member": "cell 4, site 79, O 107 (InGa2)", "note": "Its form leaves a lasting rearrangement of the film. Its form lies over another that a wider search found at its site.", "r²SCAN, whole hole": 534.19, "r²SCAN, half a hole": 534.26, "LAK, whole hole": 534.2}, {"member": "cell 4, site 79, from a later search, O 99 (GaZn)", "r²SCAN, whole hole": 533.97, "r²SCAN, half a hole": 534.19, "LAK, whole hole": 534.0}, {"member": "cell 4, site 84, O 129 (InGaZn)", "note": "Its form leaves a lasting rearrangement of the film. Its form lies over another that a wider search found at its site.", "r²SCAN, whole hole": 533.68, "r²SCAN, half a hole": 533.74, "LAK, whole hole": 533.67}, {"member": "cell 5, site 112, O 74 (InGa)", "r²SCAN, whole hole": 533.74, "r²SCAN, half a hole": 533.82, "LAK, whole hole": 533.77}, {"member": "cell 5, site 114, O 125 (InGa2)", "r²SCAN, whole hole": 533.81, "r²SCAN, half a hole": 533.97, "LAK, whole hole": 533.91}, {"member": "cell 5, site 122, O 132 (In2Zn)", "note": "Its form leaves a lasting rearrangement of the film.", "r²SCAN, whole hole": 532.71, "r²SCAN, half a hole": 532.58, "LAK, whole hole": 532.76}, {"note": "Its form lies over another that a wider search found at its site.", "r²SCAN, whole hole": 533.04, "r²SCAN, half a hole": 532.92, "LAK, whole hole": 533.08}, {"r²SCAN, whole hole": 533.16, "r²SCAN, half a hole": 533.07, "LAK, whole hole": 533.15}, {"member": "cell 6, site 100, O 122 (In2Zn2)", "note": "Its form lies over another that a wider search found at its site.", "r²SCAN, whole hole": 533.28, "r²SCAN, half a hole": 533.37, "LAK, whole hole": 533.25}, {"member": "cell 6, site 118, O 82 (InZn2)", "r²SCAN, whole hole": 533.18, "r²SCAN, half a hole": 533.92, "LAK, whole hole": 532.92}, {"member": "cell 6, site 136, O 155 (InGaZn)", "r²SCAN, whole hole": 534.0, "r²SCAN, half a hole": 534.09, "LAK, whole hole": 534.04}, {"member": "cell 6, site 80, O 80 (In2Zn)", "r²SCAN, whole hole": 533.66, "r²SCAN, half a hole": 533.75, "LAK, whole hole": 533.55}, {"member": "cell 7, site 137, O 137 (InZn2)", "note": "Its form leaves a lasting rearrangement of the film.", "r²SCAN, whole hole": 533.99, "r²SCAN, half a hole": 534.14, "LAK, whole hole": 534.01}, {"note": "Its form leaves a lasting rearrangement of the film."}, {"member": "cell 7, site 154, O 154 (InZn)", "note": "Its form lies over another that a wider search found at its site.", "r²SCAN, whole hole": 532.98, "r²SCAN, half a hole": 533.07, "LAK, whole hole": 533.01}, {"member": "cell 7, site 154, from a later search, O 140 (In2Zn)", "note": "Its form leaves a lasting rearrangement of the film.", "r²SCAN, whole hole": 532.87, "r²SCAN, half a hole": 532.75, "LAK, whole hole": 532.99}, {"member": "cell 7, site 73, O 165 (In2)", "r²SCAN, whole hole": 533.48, "r²SCAN, half a hole": 533.48, "LAK, whole hole": 533.44}, {"member": "cell 8, site 107, O 102 (Ga2)", "note": "Its form leaves a lasting rearrangement of the film.", "r²SCAN, whole hole": 533.81, "r²SCAN, half a hole": 534.07, "LAK, whole hole": 533.86}, {"member": "cell 8, site 125, O 161 (InGaZn)", "r²SCAN, whole hole": 533.78, "r²SCAN, half a hole": 533.79, "LAK, whole hole": 533.81}, {"member": "cell 8, site 156, O 140 (Ga2Zn)", "r²SCAN, whole hole": 533.85, "r²SCAN, half a hole": 534.59, "LAK, whole hole": 533.53}, {"member": "cell 8, site 81, O 128 (InGaZn)", "r²SCAN, whole hole": 533.6, "r²SCAN, half a hole": 534.02, "LAK, whole hole": 533.57}]}, {"quantity": "the mean energy of a hydroxyl's O at charge +1, in eV", "methods_and_checks": ["Plane-wave PAW DFT in VASP 6.6.1, with the potentials In_d, Ga_d_GW, Zn, O and H, at 450 eV, in a periodic amorphous cell of about 72 metal atoms, made self-consistent at the one k-point (¼, ¼, ¼). Each run begins with a rough one in PBEsol, which in a charged cell gives a BRMIX warning, as it starts from neutral atoms. Every run is a single point at a structure that r²SCAN relaxed in our DFT code, in a cell that a learned potential had quenched. A defect's structure is a minimum from a search about one site. It needn't be the lowest there, nor its charge the stable one. The cell has one defect for about 100 O, and a uniform background cancels any charge. Its O are matched to the perfect film's by the least movement, which also names any vacant site, and a distance from the defect is from the nearest of that site and its H. The O K edge is the absorption of X-rays by one O's 1s electron, in the dipole approximation, as the mean of three polarisations. The cell is made self-consistent, without spin, with a whole 1s electron or half of one taken from that O and from the cell, in the meta-GGA r²SCAN or LAK. With that density held, the empty levels are found at four special k-points. A line's energy is its level, plus the cost in total energy of the whole hole in the same functional, plus one constant for each method, which puts crystalline ZnO's highest peak at 537.6 eV, the median of seven published spectra, which span 1.1 eV. Lines are Gaussians, 1 eV wide at half height, and there are no vibrations or excitations of a second electron. Everything is for 528 to 548 eV. The edge is where the cross-section first reaches 0.25 Mb, the mean energy is weighted by it, and a peak is a maximum that stands out by 3% of the highest. An initial-state shift is the depth of r²SCAN's 1s level with no hole, less the mean in the perfect cell. For that, the levels of the half of the atoms that lie furthest from the defect are aligned with the perfect cell's. The O is the hydroxyl's, or at a vacancy the one within 4 Å whose level the vacancy changes most, up or down. It's compared with the O at the same site of the perfect film. A film's spectrum would be the mean over all its O. The initial-state shifts aren't corrected for the charged defect's periodic images or background. In, Ga and Zn count as bonded to O within 2.65, 2.35 and 2.5 Å, and to H within 2.45, 2.2 and 2.25, and H to O within 1.3. At three sites in r²SCAN with a whole hole, a 3×3×3 mesh in place of the four k-points changed the cross-section by 1% on average, and moved the edge and peaks by at most 0.1 eV, though a faint peak can come or go. No larger cell was tried, and no second code has repeated a spectrum. Six measured peaks of crystalline β-Ga₂O₃, In₂O₃ and Mg(OH)₂ were compared with our nearest ones. On the scale that we had fixed beforehand, from the highest peaks of ZnO and MgO, r²SCAN's with a whole hole were 1.0 eV off on average, or 30% of the peaks' spacing, which misses our bar of 15%. That matched different peaks of MgO, so after seeing the spectra we set the scale here on ZnO alone. On it the miss is 0.5 eV (15%) with a whole hole in either functional, which is no fresh test. Half a hole does as well on the oxides, but gives no separate first peak in the hydroxide. The heights weren't checked, and we found no measured spectrum of a film like these or of a defect."], "members": [{"member": "cell 1, site 118, O 132 (InGaZn)", "r²SCAN, whole hole": 539.65, "r²SCAN, half a hole": 540.41, "LAK, whole hole": 539.64}, {"member": "cell 1, site 146, O 157 (GaZn2)", "r²SCAN, whole hole": 539.45, "r²SCAN, half a hole": 540.29}, {"member": "cell 1, site 158, O 158 (In2Zn)", "r²SCAN, whole hole": 539.17, "r²SCAN, half a hole": 539.8, "LAK, whole hole": 539.14}, {"member": "cell 1, site 88, O 88 (InGa)", "r²SCAN, whole hole": 539.45, "r²SCAN, half a hole": 540.21, "LAK, whole hole": 539.47}, {"member": "cell 2, site 107, O 119 (Zn2)", "note": "Its form lies over another that a wider search found at its site.", "r²SCAN, whole hole": 539.55, "r²SCAN, half a hole": 540.29, "LAK, whole hole": 539.49}, {"member": "cell 2, site 107, from a later search, O 119 (GaZn2)", "r²SCAN, whole hole": 539.55, "r²SCAN, half a hole": 540.23, "LAK, whole hole": 539.52}, {"member": "cell 2, site 133, O 143 (InZn)", "note": "Its form lies over another that a wider search found at its site.", "r²SCAN, whole hole": 539.48, "r²SCAN, half a hole": 540.1, "LAK, whole hole": 539.5}, {"member": "cell 2, site 146, O 88 (In2Zn)", "r²SCAN, whole hole": 539.54, "r²SCAN, half a hole": 540.07, "LAK, whole hole": 539.53}, {"member": "cell 2, site 153, O 143 (InZn2)", "r²SCAN, whole hole": 539.99, "r²SCAN, half a hole": 540.65, "LAK, whole hole": 540.02}, {"member": "cell 3, site 101, O 80 (InZn2)", "r²SCAN, whole hole": 539.19, "r²SCAN, half a hole": 540.01, "LAK, whole hole": 539.13}, {"member": "cell 3, site 121, O 164 (In2Zn)", "note": "Its form leaves a lasting rearrangement of the film. Its form lies over another that a wider search found at its site.", "r²SCAN, whole hole": 539.22, "r²SCAN, half a hole": 539.92, "LAK, whole hole": 539.19}, {"member": "cell 3, site 167, O 136 (InGaZn)", "r²SCAN, whole hole": 539.81, "r²SCAN, half a hole": 540.51, "LAK, whole hole": 539.83}, {"member": "cell 3, site 91, O 118 (InGa)", "note": "Its form leaves a lasting rearrangement of the film.", "r²SCAN, whole hole": 539.71, "r²SCAN, half a hole": 540.35, "LAK, whole hole": 539.72}, {"member": "cell 4, site 121, O 165 (In3)", "note": "Its form leaves a lasting rearrangement of the film.", "r²SCAN, whole hole": 539.24, "r²SCAN, half a hole": 539.89, "LAK, whole hole": 539.24}, {"member": "cell 4, site 136, O 142 (InGa)", "r²SCAN, whole hole": 539.34, "r²SCAN, half a hole": 540.12, "LAK, whole hole": 539.25}, {"member": "cell 4, site 79, O 107 (InGa2)", "note": "Its form leaves a lasting rearrangement of the film. Its form lies over another that a wider search found at its site.", "r²SCAN, whole hole": 539.28, "r²SCAN, half a hole": 539.96, "LAK, whole hole": 539.23}, {"member": "cell 4, site 79, from a later search, O 99 (GaZn)", "r²SCAN, whole hole": 539.5, "r²SCAN, half a hole": 540.26, "LAK, whole hole": 539.45}, {"member": "cell 4, site 84, O 129 (InGaZn)", "note": "Its form leaves a lasting rearrangement of the film. Its form lies over another that a wider search found at its site.", "r²SCAN, whole hole": 539.08, "r²SCAN, half a hole": 539.76, "LAK, whole hole": 539.05}, {"member": "cell 5, site 112, O 74 (InGa)", "r²SCAN, whole hole": 538.82, "LAK, whole hole": 538.79}, {"member": "cell 5, site 114, O 125 (InGa2)", "r²SCAN, whole hole": 539.55, "r²SCAN, half a hole": 540.25, "LAK, whole hole": 539.59}, {"member": "cell 5, site 122, O 132 (In2Zn)", "note": "Its form leaves a lasting rearrangement of the film.", "r²SCAN, whole hole": 538.98, "r²SCAN, half a hole": 539.6, "LAK, whole hole": 538.93}, {"note": "Its form lies over another that a wider search found at its site.", "r²SCAN, whole hole": 539.39, "r²SCAN, half a hole": 540.0}, {"r²SCAN, whole hole": 539.14, "r²SCAN, half a hole": 539.79, "LAK, whole hole": 539.1}, {"member": "cell 6, site 100, O 122 (In2Zn2)", "note": "Its form lies over another that a wider search found at its site.", "r²SCAN, whole hole": 539.49, "r²SCAN, half a hole": 540.13, "LAK, whole hole": 539.47}, {"member": "cell 6, site 118, O 82 (InZn2)", "r²SCAN, whole hole": 539.33, "r²SCAN, half a hole": 540.04, "LAK, whole hole": 539.24}, {"member": "cell 6, site 136, O 155 (InGaZn)", "r²SCAN, whole hole": 539.93, "r²SCAN, half a hole": 540.62, "LAK, whole hole": 539.94}, {"member": "cell 6, site 80, O 80 (In2Zn)", "r²SCAN, whole hole": 539.44, "r²SCAN, half a hole": 540.07, "LAK, whole hole": 539.36}, {"member": "cell 7, site 137, O 137 (InZn2)", "note": "Its form leaves a lasting rearrangement of the film.", "r²SCAN, whole hole": 539.31, "r²SCAN, half a hole": 540.06, "LAK, whole hole": 539.28}, {"note": "Its form leaves a lasting rearrangement of the film."}, {"member": "cell 7, site 154, O 154 (InZn)", "note": "Its form lies over another that a wider search found at its site.", "r²SCAN, whole hole": 539.02, "r²SCAN, half a hole": 539.69, "LAK, whole hole": 538.99}, {"member": "cell 7, site 154, from a later search, O 140 (In2Zn)", "note": "Its form leaves a lasting rearrangement of the film.", "r²SCAN, whole hole": 539.08, "r²SCAN, half a hole": 539.74, "LAK, whole hole": 539.04}, {"member": "cell 7, site 73, O 165 (In2)", "r²SCAN, whole hole": 538.96, "r²SCAN, half a hole": 539.6, "LAK, whole hole": 538.88}, {"member": "cell 8, site 107, O 102 (Ga2)", "note": "Its form leaves a lasting rearrangement of the film.", "r²SCAN, whole hole": 539.99, "r²SCAN, half a hole": 540.7, "LAK, whole hole": 539.99}, {"member": "cell 8, site 125, O 161 (InGaZn)", "r²SCAN, whole hole": 539.57, "r²SCAN, half a hole": 540.29, "LAK, whole hole": 539.58}, {"member": "cell 8, site 156, O 140 (Ga2Zn)", "r²SCAN, whole hole": 539.47, "r²SCAN, half a hole": 540.33, "LAK, whole hole": 539.39}, {"member": "cell 8, site 81, O 128 (InGaZn)", "r²SCAN, whole hole": 539.63, "r²SCAN, half a hole": 540.35, "LAK, whole hole": 539.61}]}, {"quantity": "the change from the perfect film in the edge of a hydroxyl's O at charge +1, in eV", "methods_and_checks": ["Plane-wave PAW DFT in VASP 6.6.1, with the potentials In_d, Ga_d_GW, Zn, O and H, at 450 eV, in a periodic amorphous cell of about 72 metal atoms, made self-consistent at the one k-point (¼, ¼, ¼). Each run begins with a rough one in PBEsol, which in a charged cell gives a BRMIX warning, as it starts from neutral atoms. Every run is a single point at a structure that r²SCAN relaxed in our DFT code, in a cell that a learned potential had quenched. A defect's structure is a minimum from a search about one site. It needn't be the lowest there, nor its charge the stable one. The cell has one defect for about 100 O, and a uniform background cancels any charge. Its O are matched to the perfect film's by the least movement, which also names any vacant site, and a distance from the defect is from the nearest of that site and its H. The O K edge is the absorption of X-rays by one O's 1s electron, in the dipole approximation, as the mean of three polarisations. The cell is made self-consistent, without spin, with a whole 1s electron or half of one taken from that O and from the cell, in the meta-GGA r²SCAN or LAK. With that density held, the empty levels are found at four special k-points. A line's energy is its level, plus the cost in total energy of the whole hole in the same functional, plus one constant for each method, which puts crystalline ZnO's highest peak at 537.6 eV, the median of seven published spectra, which span 1.1 eV. Lines are Gaussians, 1 eV wide at half height, and there are no vibrations or excitations of a second electron. Everything is for 528 to 548 eV. The edge is where the cross-section first reaches 0.25 Mb, the mean energy is weighted by it, and a peak is a maximum that stands out by 3% of the highest. An initial-state shift is the depth of r²SCAN's 1s level with no hole, less the mean in the perfect cell. For that, the levels of the half of the atoms that lie furthest from the defect are aligned with the perfect cell's. The O is the hydroxyl's, or at a vacancy the one within 4 Å whose level the vacancy changes most, up or down. It's compared with the O at the same site of the perfect film. A film's spectrum would be the mean over all its O. The initial-state shifts aren't corrected for the charged defect's periodic images or background. In, Ga and Zn count as bonded to O within 2.65, 2.35 and 2.5 Å, and to H within 2.45, 2.2 and 2.25, and H to O within 1.3. At three sites in r²SCAN with a whole hole, a 3×3×3 mesh in place of the four k-points changed the cross-section by 1% on average, and moved the edge and peaks by at most 0.1 eV, though a faint peak can come or go. No larger cell was tried, and no second code has repeated a spectrum. Six measured peaks of crystalline β-Ga₂O₃, In₂O₃ and Mg(OH)₂ were compared with our nearest ones. On the scale that we had fixed beforehand, from the highest peaks of ZnO and MgO, r²SCAN's with a whole hole were 1.0 eV off on average, or 30% of the peaks' spacing, which misses our bar of 15%. That matched different peaks of MgO, so after seeing the spectra we set the scale here on ZnO alone. On it the miss is 0.5 eV (15%) with a whole hole in either functional, which is no fresh test. Half a hole does as well on the oxides, but gives no separate first peak in the hydroxide. The heights weren't checked, and we found no measured spectrum of a film like these or of a defect."], "members": [{"member": "cell 1, site 118, O 132 (InGaZn)", "r²SCAN, whole hole": 1.91, "r²SCAN, half a hole": 2.11, "LAK, whole hole": 1.94}, {"member": "cell 1, site 146, O 157 (GaZn2)", "r²SCAN, whole hole": 2.56, "r²SCAN, half a hole": 2.8, "LAK, whole hole": 2.69}, {"member": "cell 1, site 158, O 158 (In2Zn)", "r²SCAN, whole hole": 2.08, "r²SCAN, half a hole": 2.16, "LAK, whole hole": 2.17}, {"member": "cell 1, site 88, O 88 (InGa)", "r²SCAN, whole hole": 2.11, "r²SCAN, half a hole": 2.22, "LAK, whole hole": 2.21}, {"member": "cell 2, site 107, O 119 (Zn2)", "note": "Its form lies over another that a wider search found at its site.", "r²SCAN, whole hole": 1.49, "r²SCAN, half a hole": 1.63, "LAK, whole hole": 1.57}, {"member": "cell 2, site 107, from a later search, O 119 (GaZn2)", "r²SCAN, whole hole": 2.15, "r²SCAN, half a hole": 2.21, "LAK, whole hole": 2.33}, {"member": "cell 2, site 133, O 143 (InZn)", "note": "Its form lies over another that a wider search found at its site.", "r²SCAN, whole hole": 1.37, "r²SCAN, half a hole": 1.48, "LAK, whole hole": 1.51}, {"member": "cell 2, site 146, O 88 (In2Zn)", "r²SCAN, whole hole": 1.81, "r²SCAN, half a hole": 1.86, "LAK, whole hole": 1.92}, {"member": "cell 2, site 153, O 143 (InZn2)", "r²SCAN, whole hole": 2.04, "r²SCAN, half a hole": 2.09, "LAK, whole hole": 2.15}, {"member": "cell 3, site 101, O 80 (InZn2)", "r²SCAN, whole hole": 2.45, "r²SCAN, half a hole": 2.55, "LAK, whole hole": 2.47}, {"member": "cell 3, site 121, O 164 (In2Zn)", "note": "Its form leaves a lasting rearrangement of the film. Its form lies over another that a wider search found at its site.", "r²SCAN, whole hole": 2.28, "r²SCAN, half a hole": 2.51, "LAK, whole hole": 2.31}, {"member": "cell 3, site 167, O 136 (InGaZn)", "r²SCAN, whole hole": 1.6, "r²SCAN, half a hole": 1.89, "LAK, whole hole": 1.72}, {"member": "cell 3, site 91, O 118 (InGa)", "note": "Its form leaves a lasting rearrangement of the film.", "r²SCAN, whole hole": 1.5, "r²SCAN, half a hole": 1.52, "LAK, whole hole": 1.62}, {"member": "cell 4, site 121, O 165 (In3)", "note": "Its form leaves a lasting rearrangement of the film.", "r²SCAN, whole hole": 1.86, "r²SCAN, half a hole": 2.02, "LAK, whole hole": 2.01}, {"member": "cell 4, site 136, O 142 (InGa)", "r²SCAN, whole hole": 2.55, "r²SCAN, half a hole": 2.87, "LAK, whole hole": 2.51}, {"member": "cell 4, site 79, O 107 (InGa2)", "note": "Its form leaves a lasting rearrangement of the film. Its form lies over another that a wider search found at its site.", "r²SCAN, whole hole": 1.69, "r²SCAN, half a hole": 1.72, "LAK, whole hole": 1.77}, {"member": "cell 4, site 79, from a later search, O 99 (GaZn)", "r²SCAN, whole hole": 2.63, "r²SCAN, half a hole": 2.95, "LAK, whole hole": 2.7}, {"member": "cell 4, site 84, O 129 (InGaZn)", "note": "Its form leaves a lasting rearrangement of the film. Its form lies over another that a wider search found at its site.", "r²SCAN, whole hole": 1.56, "r²SCAN, half a hole": 1.65, "LAK, whole hole": 1.68}, {"member": "cell 5, site 112, O 74 (InGa)", "r²SCAN, whole hole": 2.07, "r²SCAN, half a hole": 2.24, "LAK, whole hole": 2.13}, {"member": "cell 5, site 114, O 125 (InGa2)", "r²SCAN, whole hole": 1.57, "r²SCAN, half a hole": 1.65, "LAK, whole hole": 1.66}, {"member": "cell 5, site 122, O 132 (In2Zn)", "note": "Its form leaves a lasting rearrangement of the film.", "r²SCAN, whole hole": 1.25, "r²SCAN, half a hole": 1.33}, {"note": "Its form lies over another that a wider search found at its site.", "r²SCAN, whole hole": 1.46, "r²SCAN, half a hole": 1.55, "LAK, whole hole": 1.65}, {"r²SCAN, whole hole": 1.59, "r²SCAN, half a hole": 1.7, "LAK, whole hole": 1.72}, {"member": "cell 6, site 100, O 122 (In2Zn2)", "note": "Its form lies over another that a wider search found at its site.", "r²SCAN, whole hole": 2.15, "r²SCAN, half a hole": 2.41, "LAK, whole hole": 2.17}, {"member": "cell 6, site 118, O 82 (InZn2)", "r²SCAN, whole hole": 1.22, "r²SCAN, half a hole": 1.99, "LAK, whole hole": 1.08}, {"member": "cell 6, site 136, O 155 (InGaZn)", "r²SCAN, whole hole": 2.23, "r²SCAN, half a hole": 2.36, "LAK, whole hole": 2.35}, {"member": "cell 6, site 80, O 80 (In2Zn)", "r²SCAN, whole hole": 2.56, "r²SCAN, half a hole": 2.77, "LAK, whole hole": 2.51}, {"member": "cell 7, site 137, O 137 (InZn2)", "note": "Its form leaves a lasting rearrangement of the film.", "r²SCAN, whole hole": 1.94, "r²SCAN, half a hole": 2.3, "LAK, whole hole": 1.98}, {"note": "Its form leaves a lasting rearrangement of the film."}, {"member": "cell 7, site 154, O 154 (InZn)", "note": "Its form lies over another that a wider search found at its site.", "r²SCAN, whole hole": 1.22, "r²SCAN, half a hole": 1.47, "LAK, whole hole": 1.27}, {"member": "cell 7, site 154, from a later search, O 140 (In2Zn)", "note": "Its form leaves a lasting rearrangement of the film.", "r²SCAN, whole hole": 1.61, "r²SCAN, half a hole": 1.72, "LAK, whole hole": 1.78}, {"member": "cell 7, site 73, O 165 (In2)", "r²SCAN, whole hole": 2.54, "r²SCAN, half a hole": 2.61, "LAK, whole hole": 2.42}, {"member": "cell 8, site 107, O 102 (Ga2)", "note": "Its form leaves a lasting rearrangement of the film.", "r²SCAN, whole hole": 1.88, "r²SCAN, half a hole": 2.1, "LAK, whole hole": 2.03}, {"member": "cell 8, site 125, O 161 (InGaZn)", "r²SCAN, whole hole": 2.05, "r²SCAN, half a hole": 2.12, "LAK, whole hole": 2.12}, {"member": "cell 8, site 156, O 140 (Ga2Zn)", "r²SCAN, whole hole": 1.34, "r²SCAN, half a hole": 1.99, "LAK, whole hole": 1.09}, {"member": "cell 8, site 81, O 128 (InGaZn)", "r²SCAN, whole hole": 1.87, "r²SCAN, half a hole": 2.34, "LAK, whole hole": 1.9}]}, {"quantity": "the change from the perfect film in the mean energy of a hydroxyl's O at charge +1, in eV", "methods_and_checks": ["Plane-wave PAW DFT in VASP 6.6.1, with the potentials In_d, Ga_d_GW, Zn, O and H, at 450 eV, in a periodic amorphous cell of about 72 metal atoms, made self-consistent at the one k-point (¼, ¼, ¼). Each run begins with a rough one in PBEsol, which in a charged cell gives a BRMIX warning, as it starts from neutral atoms. Every run is a single point at a structure that r²SCAN relaxed in our DFT code, in a cell that a learned potential had quenched. A defect's structure is a minimum from a search about one site. It needn't be the lowest there, nor its charge the stable one. The cell has one defect for about 100 O, and a uniform background cancels any charge. Its O are matched to the perfect film's by the least movement, which also names any vacant site, and a distance from the defect is from the nearest of that site and its H. The O K edge is the absorption of X-rays by one O's 1s electron, in the dipole approximation, as the mean of three polarisations. The cell is made self-consistent, without spin, with a whole 1s electron or half of one taken from that O and from the cell, in the meta-GGA r²SCAN or LAK. With that density held, the empty levels are found at four special k-points. A line's energy is its level, plus the cost in total energy of the whole hole in the same functional, plus one constant for each method, which puts crystalline ZnO's highest peak at 537.6 eV, the median of seven published spectra, which span 1.1 eV. Lines are Gaussians, 1 eV wide at half height, and there are no vibrations or excitations of a second electron. Everything is for 528 to 548 eV. The edge is where the cross-section first reaches 0.25 Mb, the mean energy is weighted by it, and a peak is a maximum that stands out by 3% of the highest. An initial-state shift is the depth of r²SCAN's 1s level with no hole, less the mean in the perfect cell. For that, the levels of the half of the atoms that lie furthest from the defect are aligned with the perfect cell's. The O is the hydroxyl's, or at a vacancy the one within 4 Å whose level the vacancy changes most, up or down. It's compared with the O at the same site of the perfect film. A film's spectrum would be the mean over all its O. The initial-state shifts aren't corrected for the charged defect's periodic images or background. In, Ga and Zn count as bonded to O within 2.65, 2.35 and 2.5 Å, and to H within 2.45, 2.2 and 2.25, and H to O within 1.3. At three sites in r²SCAN with a whole hole, a 3×3×3 mesh in place of the four k-points changed the cross-section by 1% on average, and moved the edge and peaks by at most 0.1 eV, though a faint peak can come or go. No larger cell was tried, and no second code has repeated a spectrum. Six measured peaks of crystalline β-Ga₂O₃, In₂O₃ and Mg(OH)₂ were compared with our nearest ones. On the scale that we had fixed beforehand, from the highest peaks of ZnO and MgO, r²SCAN's with a whole hole were 1.0 eV off on average, or 30% of the peaks' spacing, which misses our bar of 15%. That matched different peaks of MgO, so after seeing the spectra we set the scale here on ZnO alone. On it the miss is 0.5 eV (15%) with a whole hole in either functional, which is no fresh test. Half a hole does as well on the oxides, but gives no separate first peak in the hydroxide. The heights weren't checked, and we found no measured spectrum of a film like these or of a defect."], "members": [{"member": "cell 1, site 118, O 132 (InGaZn)", "r²SCAN, whole hole": 1.26, "r²SCAN, half a hole": 1.67, "LAK, whole hole": 1.26}, {"member": "cell 1, site 146, O 157 (GaZn2)", "r²SCAN, whole hole": 1.06, "r²SCAN, half a hole": 1.55, "LAK, whole hole": 1.12}, {"member": "cell 1, site 158, O 158 (In2Zn)", "r²SCAN, whole hole": 0.8, "r²SCAN, half a hole": 1.36, "LAK, whole hole": 0.8}, {"member": "cell 1, site 88, O 88 (InGa)", "r²SCAN, whole hole": 1.02, "r²SCAN, half a hole": 1.49, "LAK, whole hole": 1.07}, {"member": "cell 2, site 107, O 119 (Zn2)", "note": "Its form lies over another that a wider search found at its site.", "r²SCAN, whole hole": 0.32, "r²SCAN, half a hole": 0.82, "LAK, whole hole": 0.34}, {"member": "cell 2, site 107, from a later search, O 119 (GaZn2)", "r²SCAN, whole hole": 0.32, "r²SCAN, half a hole": 0.76, "LAK, whole hole": 0.37}, {"member": "cell 2, site 133, O 143 (InZn)", "note": "Its form lies over another that a wider search found at its site.", "r²SCAN, whole hole": 0.98, "r²SCAN, half a hole": 1.48}, {"member": "cell 2, site 146, O 88 (In2Zn)", "r²SCAN, whole hole": 0.88, "r²SCAN, half a hole": 1.28, "LAK, whole hole": 0.95}, {"member": "cell 2, site 153, O 143 (InZn2)", "r²SCAN, whole hole": 1.49, "r²SCAN, half a hole": 2.02}, {"member": "cell 3, site 101, O 80 (InZn2)", "r²SCAN, whole hole": 0.61, "r²SCAN, half a hole": 1.15, "LAK, whole hole": 0.65}, {"member": "cell 3, site 121, O 164 (In2Zn)", "note": "Its form leaves a lasting rearrangement of the film. Its form lies over another that a wider search found at its site.", "r²SCAN, whole hole": 1.25, "r²SCAN, half a hole": 1.81, "LAK, whole hole": 1.23}, {"member": "cell 3, site 167, O 136 (InGaZn)", "r²SCAN, half a hole": 1.91, "LAK, whole hole": 1.57}, {"member": "cell 3, site 91, O 118 (InGa)", "note": "Its form leaves a lasting rearrangement of the film.", "r²SCAN, whole hole": 1.16, "r²SCAN, half a hole": 1.52, "LAK, whole hole": 1.23}, {"member": "cell 4, site 121, O 165 (In3)", "note": "Its form leaves a lasting rearrangement of the film.", "r²SCAN, whole hole": 0.79, "r²SCAN, half a hole": 1.31, "LAK, whole hole": 0.81}, {"member": "cell 4, site 136, O 142 (InGa)", "r²SCAN, whole hole": 1.02, "r²SCAN, half a hole": 1.59, "LAK, whole hole": 0.97}, {"member": "cell 4, site 79, O 107 (InGa2)", "note": "Its form leaves a lasting rearrangement of the film. Its form lies over another that a wider search found at its site.", "r²SCAN, whole hole": 0.78, "r²SCAN, half a hole": 1.07, "LAK, whole hole": 0.79}, {"member": "cell 4, site 79, from a later search, O 99 (GaZn)", "r²SCAN, whole hole": 0.9, "r²SCAN, half a hole": 1.43, "LAK, whole hole": 0.89}, {"member": "cell 4, site 84, O 129 (InGaZn)", "note": "Its form leaves a lasting rearrangement of the film. Its form lies over another that a wider search found at its site.", "r²SCAN, whole hole": 0.93, "r²SCAN, half a hole": 1.33, "LAK, whole hole": 0.95}, {"member": "cell 5, site 112, O 74 (InGa)", "r²SCAN, whole hole": 1.16, "r²SCAN, half a hole": 1.57, "LAK, whole hole": 1.16}, {"member": "cell 5, site 114, O 125 (InGa2)", "r²SCAN, whole hole": 0.83, "r²SCAN, half a hole": 1.15, "LAK, whole hole": 0.86}, {"member": "cell 5, site 122, O 132 (In2Zn)", "note": "Its form leaves a lasting rearrangement of the film.", "r²SCAN, whole hole": 0.58, "r²SCAN, half a hole": 1.02, "LAK, whole hole": 0.58}, {"note": "Its form lies over another that a wider search found at its site.", "r²SCAN, whole hole": 0.74, "r²SCAN, half a hole": 1.07, "LAK, whole hole": 0.76}, {"r²SCAN, whole hole": 0.49, "r²SCAN, half a hole": 0.86, "LAK, whole hole": 0.49}, {"member": "cell 6, site 100, O 122 (In2Zn2)", "note": "Its form lies over another that a wider search found at its site.", "r²SCAN, whole hole": 0.9, "r²SCAN, half a hole": 1.38, "LAK, whole hole": 0.91}, {"member": "cell 6, site 118, O 82 (InZn2)", "r²SCAN, whole hole": 0.68, "r²SCAN, half a hole": 1.22, "LAK, whole hole": 0.67}, {"member": "cell 6, site 136, O 155 (InGaZn)", "r²SCAN, whole hole": 0.97, "r²SCAN, half a hole": 1.43, "LAK, whole hole": 1.02}, {"member": "cell 6, site 80, O 80 (In2Zn)", "r²SCAN, whole hole": 0.94, "r²SCAN, half a hole": 1.43, "LAK, whole hole": 0.9}, {"member": "cell 7, site 137, O 137 (InZn2)", "note": "Its form leaves a lasting rearrangement of the film.", "r²SCAN, whole hole": 0.88, "r²SCAN, half a hole": 1.38, "LAK, whole hole": 0.88}, {"note": "Its form leaves a lasting rearrangement of the film."}, {"member": "cell 7, site 154, O 154 (InZn)", "note": "Its form lies over another that a wider search found at its site.", "r²SCAN, whole hole": 0.87, "r²SCAN, half a hole": 1.29, "LAK, whole hole": 0.86}, {"member": "cell 7, site 154, from a later search, O 140 (In2Zn)", "note": "Its form leaves a lasting rearrangement of the film.", "r²SCAN, whole hole": 0.61, "r²SCAN, half a hole": 1.04, "LAK, whole hole": 0.61}, {"member": "cell 7, site 73, O 165 (In2)", "r²SCAN, whole hole": 0.94, "r²SCAN, half a hole": 1.39, "LAK, whole hole": 0.92}, {"member": "cell 8, site 107, O 102 (Ga2)", "note": "Its form leaves a lasting rearrangement of the film.", "r²SCAN, whole hole": 0.83, "r²SCAN, half a hole": 1.24, "LAK, whole hole": 0.86}, {"member": "cell 8, site 125, O 161 (InGaZn)", "r²SCAN, whole hole": 0.96, "r²SCAN, half a hole": 1.37, "LAK, whole hole": 1.02}, {"member": "cell 8, site 156, O 140 (Ga2Zn)", "r²SCAN, whole hole": 0.57, "LAK, whole hole": 0.53}, {"member": "cell 8, site 81, O 128 (InGaZn)", "r²SCAN, whole hole": 1.19, "r²SCAN, half a hole": 1.63, "LAK, whole hole": 1.2}]}]}